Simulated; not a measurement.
{"formula": "Au4HgP10", "space_group": "R3m", "property": "Mössbauer parameters", "of": {"nucleus": "197Au"}, "method": {"name": "r²SCAN", "program": "dft", "known_error": "Those of linear gold(I) were 11 to 38% too small, and those of square-planar gold(III) up to 1.9 mm/s off, most of all where the measured one is near zero."}, "notes": ["Spin–orbit coupling is left out, which can move the gradients at and beside Au and Hg. In our tests it moved some heavy elements' by next to nothing, and Bi's in Bi₂Se₃ by over half."], "caution": "Some of these results are doubtful; see the notes after them.", "values": {"sites": {"Au1": {"isomer_shift_mm_per_s": null, "quadrupole_splitting_mm_per_s": -0.11, "Vzz_1e21_V_per_m2": -1.0, "asymmetry": 0, "Vzz_axis": "along c (towards a neighbouring P)"}, "Au2": {"isomer_shift_mm_per_s": null, "quadrupole_splitting_mm_per_s": 0.62, "Vzz_1e21_V_per_m2": 5.31, "asymmetry": 0.78, "Vzz_axis": "at right angles to c"}}}, "structure": {"cell": {"a": 7.395, "c": 18.43}, "sites": [["Au", "3a", 0, 0, 0], ["Au", "9b", 0.1311, 0.8689, 0.4642], ["Hg", "3a", 0, 0, 0.5893], ["P", "3a", 0, 0, 0.1294], ["P", "9b", 0.1589, 0.8411, 0.3309], ["P", "9b", 0.1704, 0.8296, 0.8349], ["P", "9b", 0.1747, 0.8253, 0.9547]], "relaxed_in": "r²SCAN", "starting_structure": "a guess, made by putting other elements into another crystal's structure, and relaxing or resizing it with learned potentials"}, "ground_state": {"method": "r²SCAN", "program": "dft", "energy_above_hull_meV_per_atom": 72, "magnetic_order": "none"}, "notes_on_the_results": {"notes": ["The parameters are for atoms at rest. Velocities are for the γ ray of 77.3 keV. The splitting has the sign of eQVzz, for the ground level's tabulated quadrupole moment Q of +547 mb (Stone, IAEA, INDC(NDS)-0833, 2021). A site's number counts its element's sites in the structure's order.", "At Au1 the isomer shift comes out as +1.58 mm/s.", "At Au2 the isomer shift comes out as +0.86 mm/s.", "At Au2, a coarser mesh of k-points changes the quadrupole splitting by 0.05 mm/s.", "By Löwdin's projections in the DFT code, Au1's d orbitals hold 9.61 electrons, and dxy + dx²−y² − (dxz + dyz)/2 − dz² is 0.00, with z along the axis of Vzz; Au2's d orbitals hold 9.62 electrons, and dxy + dx²−y² − (dxz + dyz)/2 − dz² is +0.04, with z along the axis of Vzz. These counts move charge from anions to cations, so they compare only between sites with like neighbours, and to about 0.03 electron. A positive imbalance makes Vzz more positive, but uneven p orbitals, which aren't counted, often outweigh it.", "The isomer shift is against a source in Pt, from the density at the nucleus by a straight line that is fitted to the measured shifts of 12 sites. It misses those by nearly a fifth of their range, so the shift isn't given as a value.", "The remaining notes are on the crystal's structure and ground state.", "The ground state's Fermi level lies about 1.0 eV below a gap of about 0.4 eV, with 2 holes between them for every 15 atoms."]}, "run_times": {"this_property": ["r²SCAN single point with electric field gradients (15 atoms, 9×9×9 k-mesh): 51 s on 4 vCPUs (Intel Xeon).", "r²SCAN single point with electric field gradients on a coarser k-mesh as a check (15 atoms, 7×7×7 k-mesh): 57 s on 4 vCPUs (Intel Xeon).", "r²SCAN single point (15 atoms, 7×7×7 k-mesh): 17 s on 16 vCPUs (Intel Xeon).", "Together these used 12 vCPU-minutes."]}}